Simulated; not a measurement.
{"formula": "Ca4TbO(BO3)3", "space_group": "Cm", "property": "spontaneous polarisation and its reversal", "method": {"name": "r²SCAN, by the Berry phase along a path from a relaxed non-polar structure, at 0 K", "program": "Our DFT code, with our own scripts for that structure, the path, the branch and the barrier", "known_error": "No measurement tests this route's polarisation, but those of 22 ferroelectric phases were typically 28% from the measured ones in our tests."}, "notes": ["The polarisation by this route is the change from the reference, a non-polar structure halfway to the reversed crystal, on the one branch that the Berry phase follows over 8 points of a path from there to the crystal, which are interpolated and not relaxed. It is the charge that this route carries, and one that moves other atoms, or turns whole molecules, can give another size or the opposite sign.", "The components add as vectors along the cell's oblique axes, and so aren't projections.", "The reference was relaxed with its symmetry held, and is given with its own axes, origin and order of sites.", "The reference is the top of the path. Another route could be easier.", "The ideal field comes from the path's steepest slope of the energy against the polarisation, with the whole crystal turning over at once. Real crystals switch at far lower fields, by moving the walls between domains, if they don't break down first.", "Of three far references that were found, DFT was given only the one that a learned potential, PET-OMat, chose after relaxing each itself. No value here is the potential's.", "References were sought only in the crystal's primitive cell. An antipolar order that needs a larger cell wasn't tried, and could lie far lower, even below the crystal.", "The tests that give the known error had no compound of Tb.", "The remaining notes are on the crystal's structure and ground state.", "Tb is calculated as trivalent, with its 4f electrons held in the core, so their moment and levels are left out. Its PAW file is pslibrary's, regenerated with an added f projector that was set by agreement with VASP.", "Tb's filled 4f level can really lie above the anions' bands, and narrow the gap greatly.", "The gap in r²SCAN is usually too narrow, unless a real 4f level lies inside it."], "caution": "Some of these results are doubtful; see the notes after them.", "structure": {"cell": {"a": 8.064, "b": 15.968, "c": 3.536, "beta": 101.28}, "sites": [["Ca", "4b", 0, 0.1122, 0], ["Ca", "4b", 0.1215, 0.3171, 0.3268], ["Tb", "2a", 0.3605, 0, 0.6739], ["B", "2a", 0.7324, 0, 0.3723], ["B", "4b", 0.309, 0.1938, 0.7545], ["O", "2a", 0.1879, 0, 0.0945], ["O", "2a", 0.5581, 0, 0.2757], ["O", "4b", 0.1508, 0.1722, 0.5574], ["O", "4b", 0.3188, 0.4252, 0.4205], ["O", "4b", 0.3298, 0.2683, 0.9521], ["O", "4b", 0.4458, 0.1414, 0.75]], "relaxed_in": "r²SCAN", "starting_structure": "a calculated one from the Open Quantum Materials Database"}, "values": {"spontaneous_polarisation_μC_per_cm2": null, "switching_barrier_upper_bound_meV_per_atom": 401, "polar_well_depth_upper_bound_meV_per_atom": null, "ideal_switching_field_upper_bound_MV_per_cm": 231, "polarisation_by_this_route_μC_per_cm2": 47.1, "its_components_along_the_axes_μC_per_cm2": {"a": -20.6, "c": 38.5}, "quanta_between_branches_μC_per_cm2": {"a": 57.9, "c": 25.4}, "shifts_along_the_polarisation_Å": {"Ca1": -0.11, "Ca2": 0.81, "Tb": 0.14, "B1": -0.2, "B2": 0.65, "O1": -0.17, "O2": 0.41, "O3": 0.1, "O4": -0.46, "O5": -0.42, "O6": 0.66}, "reference_band_gap_eV": 3.42, "reference_energy_above_the_crystal_meV_per_atom": 401, "reference_structure": {"space_group": "Cmmm", "cell": {"a": 8.339, "b": 15.464, "c": 3.449}, "sites": [["Ca", "8p", 0.2026, 0.1373, 0], ["Tb", "2c", 0.5, 0, 0.5], ["B", "2d", 0, 0, 0.5], ["B", "4j", 0, 0.3023, 0.5], ["O", "4g", 0.3156, 0, 0], ["O", "4i", 0, 0.24, 0], ["O", "4j", 0, 0.0815, 0.5], ["O", "8q", 0.1415, 0.3441, 0.5]]}}, "ground_state": {"method": "r²SCAN", "program": "our DFT code", "energy_above_hull_meV_per_atom": 2, "magnetic_order_without_4f_moments": "none"}, "notes_on_the_results": {"notes": ["The polarisation is given as this route's and not as the crystal's, since the route breaks covalent bonds of B and O, and so doesn't show that a field could reverse the crystal.", "The shifts of the crystal's sites run from the reference to the crystal, and are measured from the mean of the O atoms. The largest shift in any direction is 1.15 Å, of Ca.", "The path has a gap at every point that was calculated.", "The reference lies so high that it says little of how firmly the crystal is polar, and no depth is given for the polar well.", "The search went on to far references, which take a large shear, or a shift of over 1.2 Å for some atom or 0.56 Å as a root mean square. Their paths' values are printed only for comparison, since a real crystal may well not switch by so long a route.", "A far one, in space group Immm, lies 162 meV per atom above the crystal. Its unrelaxed path's barrier is 176 meV per atom, and it carries 29.1 μC/cm²."]}, "run_times": {"this_property": ["Our DFT code, r²SCAN relaxation, 4 runs (18 atoms): from 10 s (48 k-points, 8 steps) to 15 s (40 k-points, 5 steps) on 16 vCPUs (AMD EPYC), summing to 49 s.", "Our DFT code, r²SCAN single point, 2 runs (18 atoms): 20 s (160 k-points) and 21 s (192 k-points) on 4 vCPUs (AMD EPYC).", "Our DFT code, r²SCAN single point with band energies, 2 runs (18 atoms, 40 k-points, bands at 76 k-points): 8 to 10 s each on 16 vCPUs (AMD EPYC).", "Our DFT code, r²SCAN single point with band energies, 2 runs (18 atoms, 40 k-points, bands at 16 k-points): 15 to 17 s each on 4 vCPUs (AMD EPYC).", "Our DFT code, r²SCAN single point with Berry-phase polarisation, 8 runs (18 atoms, 63 k-points): 14 to 21 s each on 4 vCPUs (AMD EPYC), summing to 2.5 min.", "Our DFT code, r²SCAN single point with Berry-phase polarisation, 11 runs (18 atoms, 256 k-points): 14 to 23 s each on 16 vCPUs (AMD EPYC), summing to 3.5 min.", "The learned potential PET-OMat, screening of polarisation-switching paths (18 atoms, 3 paths): 32 s on 4 vCPUs (AMD EPYC).", "Together these used 90 vCPU-minutes."]}}